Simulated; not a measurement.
{"formula": "CrNb2Se4", "space_group": "C2/m", "property": "optical response and colour of a metal", "method": {"name": "r²SCAN", "program": "dft", "known_error": "In our tests on 21 metals, its reflectance near 633 nm missed the measured one by 4 percentage points in the median, but by 19 to 28 in copper, TiN and AuAl₂, and in an earlier test by 38 in VN."}, "notes": ["The spectrum is that of independent particles, without local fields or spin–orbit coupling. The free electrons' damping isn't calculated, but taken as 0.1 eV. The transitions between bands are smeared by 0.1 eV, and their lifetimes, which would smooth peaks and dips, are left out.", "A reflectance is a flat surface's at normal incidence, and the colour is that of its mirror reflection in daylight. They and ε are means over polarisations. The film is free-standing and has that mean ε, and the sunlight is AM1.5G. The sphere is far smaller than the wavelength, and a value for a range is a mean over photon energy.", "These are the figures of the magnetic order that is given, and can change much with that order. The plasma energy and colour can be far off if the moments are false.", "The lowest plasmon is taken as the first energy at which ε₁ rises through zero with an ε₂ under 2, or under 5 if that zero is sharp. The strongest peak of energy loss can lie far higher. Over 8 eV ε₁ often grazes zero, so the plasmon can be many eV wide, and another zero could have counted. Its energy hasn't been tested against measurement.", "The remaining notes are on the crystal's structure and ground state.", "Without a U, r²SCAN can turn an insulating sulfide or selenide with moments into a metal, as r²SCAN did GaV₄S₈ in our tests, though most such metals had no gap in HSE06 either.", "r²SCAN can give a metal moments that are too large, or that the real one lacks, and can choose the wrong order.", "r²SCAN puts the magnetic metals Cr, Fe and Co too low in energy beside many of their compounds, so this crystal's energy above the hull may be too high."], "structure": {"cell": {"a": 13.767, "b": 3.517, "c": 6.366, "beta": 115.23}, "sites": [["Cr", "2a", 0, 0, 0], ["Nb", "4i", 0.2568, 0, 0.3232], ["Se", "4i", 0.1023, 0, 0.4503], ["Se", "4i", 0.3635, 0, 0.0197]], "relaxed_in": "r²SCAN", "starting_structure": "a measured one from the Crystallography Open Database"}, "values": {"unscreened_plasma_energy_of_free_electrons_eV": 1.24, "least_unscreened_plasma_energy_over_polarisations_eV": 0.88, "polarisation_of_plasmon_and_onset": "in the direction in which the crystal conducts best", "lowest_plasmon_eV": 21.17, "interband_onset_eV": null, "reflectance_percent": {"450 nm": 37, "550 nm": 37, "633 nm": 41, "650 nm": 40}, "permittivity_at_633_nm": {"ε1": 9.0, "ε2": 12}, "interband_ε2": {"0.5 eV": 22, "0.75 eV": 17, "1 eV": 11, "1.25 eV": 12, "1.5 eV": 13, "2 eV": 12, "3 eV": 11, "5 eV": 11}, "colour_CIELAB": {"L*": 68, "a*": 4, "b*": 1, "C*": 4}, "sunlight_absorbed_by_an_opaque_piece_percent": 60, "daylight_through_a_10_nm_film_percent": 38, "width_of_hyperbolic_range_eV": 0.0, "absorption_of_a_small_sphere_in_water_um2_per_um3": {"400 to 700 nm": 11, "700 to 1350 nm": 4.6}, "mean_interband_ε2_from_800_to_2500_nm": 14}, "ground_state": {"method": "r²SCAN", "program": "dft", "energy_above_hull_meV_per_atom": 19, "magnetic_order": "antiferromagnetic"}, "notes_on_the_results": {"notes": ["The free electrons' plasma energy is 1.24 eV (1.4 along a, 1.4 along b and 0.9 perpendicular to the ab plane). The plasmon is given for light polarised in the direction in which the crystal conducts best. That polarisation's ε₁ first rises through zero at 0.25 eV, but with an ε₂ of 35 that is too damped to count as a plasmon. The lowest zero that is sharp, or has little loss, is the plasmon at 21.17 eV.", "Up to 8 eV, the mean ε₂ of the transitions between bands has a local peak of 11 at 5.8 eV. For light polarised in the direction in which the crystal conducts best, the ε₂ of the transitions between bands is already over 1 at 0.3 eV, the lowest energy that is looked at, so no onset is given. A clear window, in which it stays under 1 just above the plasmon, is looked for only where the plasmon lies under 5 eV.", "At 633 nm, depending on the polarisation, the reflectance runs from 37 to 46%, a contrast of 9 points.", "The absorption of a small sphere of it in water has no strong, clear peak between 0.5 and 5 eV, but rises to 33 μm² per μm³ by 5 eV. The sphere's plasmon needs ε₁ near −3.5 and a small ε₂.", "From 5.71 eV to 6.07 eV, ε₁ is negative for one polarisation and positive for another, and that is the widest of several such stretches. But to count as hyperbolic it has to be larger in size than ε₂ in both, and no such range is 0.05 eV wide. Within that stretch it comes nearest at 5.92 eV, where ε is −1.3 + 10i along b and 1.7 + 13i at 37° from a."]}, "run_times": {"this_property": ["r²SCAN single point with independent-particle optics (14 atoms, 384 k-points, 111 empty bands, spin-polarised): 78 min on 16 vCPUs (AMD EPYC)."]}}